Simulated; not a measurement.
{"formula": "Sr3CaMg3", "space_group": "Cmmm", "property": "orbital make-up of the electronic states", "method": {"name": "r²SCAN, with Löwdin's projections of the states", "program": "our DFT code", "known_error": "In our tests on 61 crystals, our DFT code and VASP agreed within 0.05 eV on a centre and 1 point on a share nine times in ten, but another choice of orbitals often changes a share by 10 to 60% of itself, and typically moves a centre by 0.1 eV, or by 0.3 for an early metal's d and 0.7 for a metal's p."}, "notes": ["Our DFT code projects the states on free atoms' orbitals, made orthogonal by Löwdin's method, and our own script averages over energy, so counts and shares are approximate.", "Densities of states are of both spins, and are converged to about 5%, except beside narrow peaks and in dips. Those at the Fermi level are averaged over about 0.1 eV, so beside a steep edge they take in its tail.", "The rest of the states lies in shells that aren't named, such as most elements' outer s, or in no orbital, as between the atoms. Most metals' empty p shells aren't projected on, so their neighbours' counts and shares take in part of that weight.", "The empty d shells of Sr and Ca are projected on for the shares, and not for the counts.", "The d shells of Sr and Ca are wide enough to take in part of the neighbours' states, so their weight at the Fermi level can be too high."], "values": {"states_at_the_fermi_level_per_eV_per_atom": 0.78, "mean_states_per_eV_per_atom_in_ranges_from_the_fermi_level": {"−1.5 to 0 eV": 0.66, "−0.3 to 0 eV": 0.9, "0 to 0.3 eV": 0.81, "0 to 1.5 eV": 0.84}, "shares_at_the_fermi_level_percent": {"Sr 4d": 52, "Ca 3d": 13, "the rest": 35}, "states_at_the_fermi_level_per_eV_per_atom_of_its_element": {"Sr 4d": 0.96, "Ca 3d": 0.71}}, "structure": {"cell": {"a": 11.103, "b": 12.29, "c": 8.11}, "sites": [["Sr", "4g", 0.2722, 0, 0], ["Sr", "4h", 0.2853, 0, 0.5], ["Sr", "4i", 0, 0.2302, 0], ["Ca", "4j", 0, 0.2275, 0.5], ["Mg", "4k", 0, 0, 0.2669], ["Mg", "8m", 0.25, 0.25, 0.2654]], "relaxed_in": "r²SCAN", "starting_structure": "a calculated one from the Alexandria database"}, "ground_state": {"method": "r²SCAN", "program": "our DFT code", "energy_above_hull_meV_per_atom": 93, "magnetic_order": "none"}, "notes_on_the_results": {"notes": ["This analysis names no shell of its elements.", "Within 1.5 eV of the Fermi level the density of states, per eV and atom and averaged over about 0.1 eV, is highest (1.09) at −0.30 eV. Within 1.5 eV of the Fermi level it is lowest (0.37) at the lower end of that range."]}, "run_times": {"this_property": ["Our DFT code, r²SCAN single point with density of states (14 atoms, 5×5×5 k-mesh, 8×8×8 k-mesh for the density of states): 27 s on 16 vCPUs (AMD EPYC)."]}}